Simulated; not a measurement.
{"formula": "Mg3PdAg2", "space_group": "P-3m1", "property": "relaxed structure and formation energy", "method": {"name": "r²SCAN", "program": "dft", "known_error": "On alloys and other crystals with few anions or none in our tests, it missed measured formation enthalpies by 0.05 eV per atom and volumes by 1.5% on average. Its competing phases and elements may have used any of our builds. Put on one zero, their energies agreed within 0.13 meV per atom in nine of ten, but about one magnetic run in fifty ended in another state."}, "notes": ["A learned potential took the relaxation's first steps, and DFT finished it. No distortion of lower symmetry was looked for, except any that an order of spins or orbitals brings, so the crystal may be unstable against one.", "The hull is built from a list of measured and predicted phases of these elements, in the same method. Most of those were relaxed by a learned potential and then loosely by DFT, which in a few left the potential's cell as it was.", "In our tests the cohesive energies of 22 transition metals missed by 0.4 eV per atom on average, and a compound carries its elements' errors in proportion.", "The states at the Fermi level are averaged over about 0.1 eV.", "A label such as Mg1 counts that element's sites, in the structure's order.", "The formation energy is relative to hcp Mg, fcc Pd (ferromagnetic in r²SCAN, unlike the real metal; the moments lower that metal by about 10 meV per Pd atom) and fcc Ag."], "values": {"formation_energy_eV_per_atom": -0.376, "energy_above_hull_meV_per_atom": 5, "cohesive_energy_eV_per_atom": 2.87, "band_gap_eV": 0.0, "states_at_fermi_level_per_eV_per_atom": 0.32, "unenhanced_sommerfeld_coefficient_mJ_per_K2_per_mol_of_atoms": 0.75, "density_g_per_cm3": 6.35, "volume_Å3_per_atom": 17.21, "magnetic_order": "none", "dimensions_of_bonding": 3, "is_polar": false, "nearest_neighbours_Å": {"Mg–Ag": 2.75, "Mg–Pd": 2.77}, "neighbours": {"Mg1": "5 Ag (1 at 2.75, 3 at 2.83 and 1 at 2.88 Å), 3 Pd at 2.80 Å and 6 Mg (3 at 3.22 and 3 at 3.25 Å)", "Mg2": "4 Pd (1 at 2.79 and 3 at 2.81 Å), 4 Ag (1 at 2.81 and 3 at 2.82 Å) and 6 Mg (3 at 3.22 and 3 at 3.25 Å)", "Mg3": "1 Pd at 2.77 Å, 7 Ag (3 at 2.80, 3 at 2.84 and 1 at 2.89 Å) and 6 Mg (3 at 3.25 and 3 at 3.33 Å)", "Pd": "8 Mg at 2.77 to 2.81 Å and 6 Ag (3 at 3.24 and 3 at 3.25 Å)", "Ag1": "8 Mg (2 at 2.75 and 6 at 2.82 Å) and 6 Pd at 3.24 Å", "Ag2": "8 Mg (6 at 2.84 and 2 at 2.88 Å) and 6 Ag at 3.26 Å", "Ag3": "8 Mg at 2.80 to 2.89 Å, 3 Pd at 3.25 Å and 3 Ag at 3.26 Å"}, "lowest_mixture_of_other_formulas": [{"formula": "MgAg", "space_group": "Pm-3m", "share_of_atoms": 0.583, "formation_energy_eV_per_atom": -0.211, "structure_is_from": "the Materials Project"}, {"formula": "Mg5Pd4Ag", "space_group": "P4/mmm", "share_of_atoms": 0.417, "formation_energy_eV_per_atom": -0.617, "structure_is_from": "Alexandria"}], "energy_above_that_mixture_meV_per_atom": 5}, "structure": {"cell": {"a": 4.603, "c": 11.259}, "sites": [["Mg", "2c", 0, 0, 0.2444], ["Mg", "2d", "1/3", "2/3", 0.0827], ["Mg", "2d", "1/3", "2/3", 0.5889], ["Pd", "2d", "1/3", "2/3", 0.8349], ["Ag", "1a", 0, 0, 0], ["Ag", "1b", 0, 0, 0.5], ["Ag", "2d", "1/3", "2/3", 0.332]], "relaxed_in": "r²SCAN", "before_relaxation": {"source": "a calculated one from the Alexandria database", "space_group": "P-3m1", "cell": {"a": 4.635, "c": 11.388}, "sites": [["Mg", "2c", 0, 0, 0.2437], ["Mg", "2d", "1/3", "2/3", 0.0823], ["Mg", "2d", "1/3", "2/3", 0.5896], ["Pd", "2d", "1/3", "2/3", 0.835], ["Ag", "1a", 0, 0, 0], ["Ag", "1b", 0, 0, 0.5], ["Ag", "2d", "1/3", "2/3", 0.3315]]}}, "notes_on_the_results": {"notes": ["Another structure of this formula, one from Alexandria in space group P4/mmm, lies 5 meV per atom below the crystal. That structure has a formation energy of −0.381 eV per atom and 17.3 Å³ per atom, and is listed with 6 atoms in its primitive cell. On its own mesh of k-points, that structure's gap is zero in r²SCAN.", "No lower state came from starting with parallel spins."]}, "run_times": {"relaxation_and_ground_state": ["The learned potential PET-MAD, first guess at the structure, which DFT may not use (12 atoms): 12 s on 4 vCPUs (AMD EPYC).", "r²SCAN single point, 4 runs (12 atoms): from 7 s (243 k-points, light settings) to 14 s (243 k-points, spin-polarised, light settings) on 4 vCPUs (AMD EPYC), summing to 41 s.", "r²SCAN single point (12 atoms, 605 k-points): 8 s on 16 vCPUs (AMD EPYC).", "r²SCAN relaxation, 2 runs (12 atoms, 4 steps): 7 s (243 k-points) and 11 s (605 k-points) on 16 vCPUs (AMD EPYC).", "r²SCAN single point with band energies (12 atoms, 243 k-points, bands at 139 k-points): 11 s on 16 vCPUs (AMD EPYC).", "Together these used 13 vCPU-minutes."]}}